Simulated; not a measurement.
{"material": "amorphous Al₃₂Si₂₅Ti₂₃Hf₂₀ oxide", "family": "amorphous high-κ oxides", "design": {"base": "Al", "second": "Si", "second_percent": 25, "third": "Hf", "third_percent": 20, "fourth": "Ti", "fourth_percent": 23, "nitrogen": 0}, "nominal_atomic_percent": {"Al": 11.27, "Hf": 7.04, "O": 64.79, "Si": 8.8, "Ti": 8.1}, "method": "One cell of this glass, which learned potentials quenched from the melt and DFT then relaxed. One cell's values scatter about the glass's. Springs kept the hot anions from pairing. So fast a quench leaves more disorder than a real glass has, and the composition may really crystallise or unmix. VASP then calculated the cells in r²SCAN+rVV10 at one k-point, without spin. A cell counts as relaxed if no force is over 0.15 eV/Å. A learned potential proposes how the ions follow a strain or a field, and directions in which it slides are pinned. That can leave one cell's modulus a fifth too high. The moduli are Voigt's averages, an upper bound. Neighbours are counted within 1.32 times the cation's usual distance to its three nearest anions, and their means are over the cations. The mean bond length averages each kind of bond's median. The formation energy is from the elements' crystals and molecules, whose runs had their own cutoff and k-meshes, with no correction. The electrons' responses are plain r²SCAN's. The spectrum is of independent electrons on a finer mesh, with the empty bands raised by HSE06's shift. Tauc's line is fitted where α is 30,000 to 200,000 per cm, and no gap is given where it ends well below the cells' lowest transitions. The index is at 633 nm, from ε∞ in a finite field, with that spectrum's dispersion.", "check_against_measurements": {"summary": "Against measurements on dense films and bulk glasses of oxides and oxynitrides, this method's mean error, and its root-mean-square error in a change, were: density 1% low and 5% (45 cases); Young's modulus 18% low and 21% (29 cases); index 1% high and 3% (34 cases); dielectric constant κ 3% low and 37% (76 cases); Tauc gap 13% low and 23% (31 cases, and 1 with no value). Over amorphous materials of all sorts, they were 1% high and 2% for 50 bond lengths, and 1% high and 13% for 53 coordination numbers. No formation energy or thermal conductivity was compared.", "properties": {"density": {"bar": "met", "least_change_taken_as_resolved": "12%"}, "Young's modulus": {"bar": "missed, with an error in a change of 21% (23% among films), against a bar of 11% and 64% for predicting no change", "least_change_taken_as_resolved": "26%"}, "refractive index": {"bar": "missed, with an error in a change of 4.1% among films, against a bar of 3.5% and 19% for predicting no change", "least_change_taken_as_resolved": "7%"}, "dielectric constant κ": {"bar": "missed, with an error in a change of 37% (45% among films), against a bar of 15% and 90% for predicting no change", "least_change_taken_as_resolved": "57%"}, "Tauc gap": {"bar": "missed, with an error in a change of 23%, against a bar of 9% and 39% for predicting no change", "least_change_taken_as_resolved": "26%"}, "mean bond length": {"bar": "missed, with an error in a change of 2.7% among films, against a bar of 2% and 22% for predicting no change", "least_change_taken_as_resolved": "4%"}, "mean coordination number": {"bar": "missed, with an error in a change of 13% (15% among films), against a bar of 10% and 69% for predicting no change", "least_change_taken_as_resolved": "17%"}}}, "atoms_in_the_cell": {"Al": 10, "Hf": 7, "O": 63, "Si": 8, "Ti": 9}, "density_g_per_cm3": 4.322, "youngs_modulus_gpa": 101.994, "mean_coordination": 4.882, "mean_bond_length_angstrom": 1.882, "formation_energy_ev_per_atom": -3.255, "bulk_modulus_gpa": 77.142, "shear_modulus_gpa": 39.852, "failures": [], "structure_from_the_learned_potential": {"cubic_cell_side_angstrom": 10.732, "positions_angstrom": {"Al": [[5.793, 8.7, 1.006], [4.017, 6.174, 0.85], [1.568, 7.677, 8.193], [2.053, 1.477, 5.587], [6.493, 3.433, 7.258], [4.818, 4.672, 4.838], [10.673, 10.046, 1.049], [6.909, 9.617, 8.831], [5.601, 2.588, 1.203], [7.99, 7.121, 10.453]], "Hf": [[0.782, 0.339, 8.655], [6.97, 5.954, 2.31], [4.192, 0.738, 7.709], [3.256, 3.157, 10.375], [10.684, 5.501, 3.088], [0.187, 2.416, 0.509], [8.915, 8.579, 2.963]], "O": [[6.22, 7.075, 6.68], [6.54, 4.737, 8.397], [5.377, 9.71, 7.888], [10.203, 0.531, 10.44], [3.962, 1.928, 1.349], [1.639, 0.073, 1.274], [10.354, 7.325, 3.486], [10.598, 1.787, 2.558], [0.309, 8.459, 0.514], [8.79, 5.217, 5.529], [9.793, 2.407, 5.341], [2.159, 0.985, 7.377], [1.395, 6.668, 9.687], [0.471, 5.911, 1.272], [6.669, 3.755, 2.056], [5.829, 5.791, 3.947], [0.724, 0.433, 4.911], [7.268, 0.442, 9.536], [3.626, 0.483, 5.643], [1.796, 3.332, 1.113], [4.589, 5.79, 9.948], [8.749, 2.556, 0.811], [6.705, 9.282, 2.409], [8.784, 10.072, 1.271], [6.782, 8.458, 10.212], [2.709, 7.264, 1.1], [1.801, 4.464, 3.473], [5.422, 7.047, 1.537], [5.194, 2.267, 7.289], [7.114, 5.587, 0.057], [8.09, 1.957, 3.338], [8.346, 7.274, 1.441], [10.309, 1.619, 7.798], [4.474, 9.728, 0.582], [3.08, 9.767, 3.487], [9.188, 7.19, 9.232], [4.384, 3.364, 3.809], [1.648, 1.704, 9.972], [0.703, 6.272, 7.445], [10.204, 4.264, 7.346], [6.222, 4.426, 5.841], [7.759, 7.138, 3.905], [8.446, 10.342, 4.105], [3.13, 7.902, 7.451], [2.399, 1.67, 3.636], [3.916, 4.495, 1.373], [10.668, 9.877, 2.869], [0.542, 5.449, 5.193], [9.368, 7.232, 6.617], [8.907, 4.561, 2.636], [4.804, 8.917, 5.211], [5.45, 0.42, 3.896], [10.526, 3.976, 10.056], [2.334, 4.142, 8.897], [0.218, 8.924, 8.093], [6.646, 1.133, 1.343], [8.303, 9.284, 7.886], [8.005, 2.652, 7.258], [2.356, 9.88, 9.441], [3.34, 5.361, 5.474], [1.876, 3.184, 5.854], [5.488, 3.383, 10.354], [4.051, 1.305, 9.618]], "Si": [[9.434, 8.168, 7.958], [9.538, 2.737, 6.929], [1.979, 4.589, 5.129], [8.186, 3.146, 2.25], [1.216, 7.143, 0.536], [4.245, 10.254, 4.497], [5.94, 4.903, 9.834], [10.14, 5.736, 6.41]], "Ti": [[4.795, 8.182, 6.841], [1.615, 0.048, 3.169], [7.184, 6.104, 5.423], [6.99, 0.232, 3.052], [3.064, 3.158, 2.661], [8.202, 0.743, 0.231], [9.825, 1.1, 4.072], [0.754, 4.91, 8.886], [3.16, 0.043, 0.047]]}}, "structure_relaxed_by_dft": {"cubic_cell_side_angstrom": 10.693, "positions_angstrom": {"Al": [[5.743, 8.623, 0.975], [3.934, 6.15, 0.902], [1.616, 7.861, 8.416], [2.055, 1.47, 5.579], [6.52, 3.451, 7.238], [5.002, 4.555, 4.8], [10.593, 10.051, 1.037], [6.844, 9.552, 8.763], [5.532, 2.582, 1.172], [7.932, 7.069, 10.384]], "Hf": [[0.728, 0.338, 8.574], [6.967, 5.916, 2.254], [4.249, 0.725, 7.604], [3.191, 3.061, 10.307], [10.577, 5.455, 3.343], [0.14, 2.45, 0.466], [8.94, 8.543, 2.896]], "O": [[6.278, 7.022, 6.568], [6.362, 4.787, 8.313], [5.343, 9.635, 7.796], [10.137, 0.535, 10.362], [3.912, 1.89, 1.314], [1.609, 0.031, 1.236], [10.36, 7.343, 3.546], [10.546, 1.817, 2.514], [0.149, 8.364, 0.77], [9.133, 5.294, 5.183], [9.73, 2.431, 5.294], [2.197, 0.917, 7.369], [1.315, 6.705, 9.818], [0.356, 5.796, 1.45], [6.608, 3.736, 2.002], [5.92, 5.756, 3.936], [0.718, 0.454, 4.901], [7.181, 0.427, 9.454], [3.617, 0.456, 5.599], [1.77, 3.297, 1.103], [4.509, 5.852, 9.948], [8.687, 2.558, 0.773], [6.654, 9.235, 2.346], [8.713, 10.089, 1.255], [6.717, 8.397, 10.139], [2.602, 7.178, 1.278], [1.833, 4.433, 3.528], [5.368, 6.997, 1.556], [5.217, 2.293, 7.213], [7.043, 5.546, 0.023], [8.045, 1.934, 3.292], [8.288, 7.253, 1.397], [10.348, 1.688, 7.724], [4.387, 9.6, 0.532], [3.058, 9.734, 3.424], [9.151, 7.17, 9.201], [4.427, 3.312, 3.756], [1.626, 1.651, 9.92], [0.69, 6.419, 7.556], [10.231, 4.333, 7.269], [6.479, 4.351, 5.732], [7.76, 7.165, 3.86], [8.405, 10.288, 4.068], [3.151, 7.838, 7.519], [2.386, 1.678, 3.635], [3.887, 4.451, 1.365], [10.583, 9.967, 2.875], [0.847, 5.609, 5.296], [9.257, 7.143, 6.597], [8.829, 4.552, 2.61], [4.72, 8.811, 5.181], [5.434, 0.373, 3.879], [10.434, 4.002, 9.977], [2.316, 4.191, 8.911], [0.139, 8.951, 8.048], [6.581, 1.134, 1.3], [8.216, 9.222, 7.797], [8.06, 2.747, 7.371], [2.172, 9.598, 9.42], [3.564, 5.26, 5.501], [1.937, 3.179, 5.889], [5.386, 3.37, 10.265], [3.992, 1.164, 9.537]], "Si": [[9.368, 8.131, 7.914], [9.554, 2.807, 6.876], [2.151, 4.583, 5.166], [8.125, 3.141, 2.219], [1.089, 7.048, 0.745], [4.221, 10.166, 4.458], [5.816, 4.919, 9.778], [10.267, 5.802, 6.381]], "Ti": [[4.776, 8.047, 6.797], [1.609, 0.085, 3.14], [7.335, 6.106, 5.346], [6.964, 0.199, 3.004], [3.048, 3.167, 2.639], [8.116, 0.761, 0.189], [9.775, 1.083, 4.022], [0.752, 5.003, 8.908], [3.077, 10.615, 10.674]]}}, "run_times": ["melt and quench on the learned potential PET-MAD-S 1.6 (with VASP's single points, to correct its pressure), 6 runs (97 to 102 atoms): 6,114 to 6,402 s each on 4 vCPUs (AMD EPYC).", "r²SCAN+rVV10 relaxation in VASP, 6 runs (97 to 102 atoms): 219 to 1,001 s each on 16 vCPUs (AMD EPYC, Intel Xeon).", "r²SCAN response to a field in VASP, 4 runs (97 to 102 atoms): 712 to 1,243 s each on 16 vCPUs (AMD EPYC, Intel Xeon).", "r²SCAN+rVV10 force constants in VASP, 4 runs (97 to 102 atoms): 436 to 1,243 s each on 16 vCPUs (AMD EPYC, Intel Xeon).", "r²SCAN+rVV10 elastic constants in VASP, 6 runs (97 to 102 atoms): 667 to 1,368 s each on 16 vCPUs (AMD EPYC, Intel Xeon).", "HSE06 levels in VASP, 4 runs (97 to 102 atoms): 161 to 244 s each on 16 vCPUs (AMD EPYC, Intel Xeon).", "r²SCAN optical spectrum in VASP, 4 runs (97 to 102 atoms): 532 to 735 s each on 16 vCPUs (AMD EPYC, Intel Xeon).", "r²SCAN response to a field in VASP (again, by damped steps, as the Born charges had missed their sum rule) (102 atoms): 2,551 s on 16 vCPUs (AMD EPYC)."]}